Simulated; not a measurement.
{"formula": "GdWB4", "space_group": "Pbam", "property": "relaxed structure and formation energy", "method": {"name": "r²SCAN", "program": "dft", "known_error": "On alloys and other crystals with few anions or none in our tests, it missed measured formation enthalpies by 0.05 eV per atom and volumes by 1.5% on average. Its competing phases and elements may have used one too. Put on one zero, their energies agreed within 0.13 meV per atom in nine of ten, but about one magnetic run in fifty ended in another state."}, "notes": ["A learned potential took the relaxation's first steps, and DFT finished it. No distortion of lower symmetry was looked for, except any that an order of spins or orbitals brings, so the crystal may be unstable against one.", "The values with spin–orbit coupling rest on a further run, with no atom moved and the spins started along c. All the others leave it out.", "The hull is built from a list of measured and predicted phases of these elements, in the same method. Most of those were relaxed by a learned potential and then loosely by DFT, which in a few left the potential's cell as it was.", "In our tests the cohesive energies of 22 transition metals missed by 0.4 eV per atom on average, and a compound carries its elements' errors in proportion.", "A label such as B1 counts that element's sites, in the structure's order.", "Our list of phases has no other structure of this formula, so none was compared.", "In an intermetallic compound, boride, carbide or silicide of a transition metal, the gap in r²SCAN can be too wide as well as too narrow.", "r²SCAN can choose the wrong magnetic order, or give one to a crystal that really has none."], "caution": "Some of these results are doubtful; see the notes after them.", "structure": {"cell": {"a": 6.051, "b": 11.701, "c": 3.639}, "sites": [["Gd", "4g", 0.1267, 0.1497, 0], ["W", "4g", 0.1291, 0.4163, 0], ["B", "4h", 0.0244, 0.6923, 0.5], ["B", "4h", 0.1133, 0.5469, 0.5], ["B", "4h", 0.135, 0.9679, 0.5], ["B", "4h", 0.2153, 0.8143, 0.5]], "relaxed_in": "r²SCAN", "before_relaxation": {"source": "a calculated one from the Open Quantum Materials Database", "space_group": "Pbam", "cell": {"a": 6.056, "b": 11.709, "c": 3.642}, "sites": [["Gd", "4g", 0.1267, 0.1499, 0], ["W", "4g", 0.1304, 0.4158, 0], ["B", "4h", 0.0242, 0.6927, 0.5], ["B", "4h", 0.1135, 0.547, 0.5], ["B", "4h", 0.1344, 0.9678, 0.5], ["B", "4h", 0.2141, 0.8138, 0.5]]}}, "values": {"formation_energy_eV_per_atom": -0.602, "energy_above_hull_meV_per_atom": 0, "cohesive_energy_eV_per_atom": 6.73, "band_gap_eV": 0.09, "gap_is_direct": false, "least_direct_gap_eV": 0.28, "density_g_per_cm3": 9.91, "volume_Å3_per_atom": 10.74, "magnetic_order": "ferromagnetic", "kind_of_order_is_decided_in_this_method": false, "net_moment_μB_per_formula_unit": 7.0, "formation_energy_with_spin_orbit_eV_per_atom": -0.594, "band_gap_with_spin_orbit_eV": 0.09, "dimensions_of_bonding": 3, "is_polar": false, "nearest_neighbours_Å": {"B–B": 1.76, "W–B": 2.37, "Gd–B": 2.69}, "neighbours": {"Gd": "14 B at 2.69 to 2.83 Å, 4 W (2 at 3.11, 1 at 3.12 and 1 at 3.14 Å) and 2 Gd at 3.64 Å", "W": "10 B at 2.37 to 2.41 Å, 1 W at 2.51 Å and 4 Gd (2 at 3.11, 1 at 3.12 and 1 at 3.14 Å)", "B1": "3 B (1 at 1.79, 1 at 1.84 and 1 at 1.87 Å), 2 W at 2.41 Å and 4 Gd (2 at 2.75 and 2 at 2.83 Å)", "B2": "3 B (1 at 1.76, 1 at 1.78 and 1 at 1.79 Å), 4 W at 2.38 Å and 2 Gd at 2.69 Å", "B3": "3 B (1 at 1.78, 1 at 1.80 and 1 at 1.86 Å), 2 W at 2.39 Å and 4 Gd (2 at 2.78 and 2 at 2.80 Å)", "B4": "3 B (1 at 1.84, 1 at 1.86 and 1 at 1.87 Å), 2 W at 2.37 Å and 4 Gd (2 at 2.79 and 2 at 2.82 Å)"}, "lowest_mixture_of_other_formulas": [{"formula": "GdB4", "space_group": "P4/mbm", "share_of_atoms": 0.417, "formation_energy_eV_per_atom": -0.646, "structure_is_from": "the Materials Project"}, {"formula": "GdWB3", "space_group": "P2_1/m", "share_of_atoms": 0.417, "formation_energy_eV_per_atom": -0.559, "structure_is_from": "OQMD"}, {"formula": "WB", "space_group": "I4_1/amd", "share_of_atoms": 0.167, "formation_energy_eV_per_atom": -0.379, "structure_is_from": "the Materials Project"}], "energy_above_that_mixture_meV_per_atom": -36}, "notes_on_the_results": {"notes": ["The lowest orders that were compared lie within 1 meV per magnetic atom of each other, so in this method the crystal would order only below about 10 K, if at all, unless other pairs of spins couple more strongly.", "The formation energy is relative to ferromagnetic hcp Gd, bcc W and α-rhombohedral B.", "The relaxed crystal is itself among the listed phases, one built by analogy with a form of TbWB₄.", "The magnetic order is undecided, since the lowest states are too close to rank with confidence.", "The gap depends on the order: in r²SCAN and on the same k-points, another state, with opposed spins and no net moment, has a gap that is 0.17 eV wider.", "The band gap is indirect, from the zone-boundary point k = (0.5, 0, 0) to a point near k = (0.27, 0.01, 0.1). At their nearest, the two edges' k-points lie 0.30 Å⁻¹ apart. Both edges of the gap belong to the majority spin. The least direct gap within one spin lies at a point near k = (0.29, 0, 0). Here k is in the reciprocal axes of the conventional cell.", "Spin–orbit coupling changes the gap little, and narrows the direct gaps little on average, so the bands are taken not to be inverted by it."]}, "run_times": {"relaxation_and_ground_state": ["The learned potential PET-OMat, first guess at the structure, which DFT may not use (24 atoms): 7 s on 4 vCPUs (Intel Xeon).", "r²SCAN single point, 4 runs (24 atoms, spin-polarised): from 22 s (32 k-points) to 34 s (72 k-points, light settings) on 4 vCPUs (AMD EPYC), summing to 1.9 min.", "r²SCAN single point, 17 runs (spin-polarised): from 9 s (24 atoms, 72 k-points, light settings) to 39 s (48 atoms, 72 k-points) on 16 vCPUs (AMD EPYC), summing to 5.6 min.", "r²SCAN relaxation, 2 runs (spin-polarised): 26 s (24 atoms, 162 k-points, 6 steps) and 41 s (48 atoms, 72 k-points, 4 steps) on 16 vCPUs (AMD EPYC).", "r²SCAN single point with band energies, 5 runs (24 atoms, spin-polarised): from 11 s (60 k-points, bands at 21 k-points) to 38 s (144 k-points, bands at 129 k-points) on 16 vCPUs (AMD EPYC), summing to 1.9 min.", "r²SCAN+SOC single point with band energies, 2 runs (24 atoms, 60 k-points): 2.8 min (bands at 21 k-points) and 13 min (with a search for the band edges over many further k-points) on 16 vCPUs (AMD EPYC).", "Together these used 6.6 vCPU-hours."]}}